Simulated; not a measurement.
{"formula": "Pd4Cu3", "space_group": "R-3m", "property": "relaxed structure and formation energy", "method": {"name": "r²SCAN", "program": "dft", "known_error": "On alloys and other crystals with few anions or none in our tests, it missed measured formation enthalpies by 0.05 eV per atom and volumes by 1.5% on average. Its competing phases and elements may have used any of our builds. Put on one zero, their energies agreed within 0.13 meV per atom in nine of ten, but about one magnetic run in fifty ended in another state."}, "notes": ["A learned potential took the relaxation's first steps, and DFT finished it. No distortion of lower symmetry was looked for, except any that an order of spins or orbitals brings, so the crystal may be unstable against one.", "The hull is built from a list of measured and predicted phases of these elements, in the same method. Most of those were relaxed by a learned potential and then loosely by DFT, which in a few left the potential's cell as it was.", "In our tests the cohesive energies of 22 transition metals missed by 0.4 eV per atom on average, and a compound carries its elements' errors in proportion.", "The states at the Fermi level are averaged over about 0.1 eV.", "A label such as Pd1 counts that element's sites, in the structure's order.", "The formation energy is relative to fcc Pd (ferromagnetic in r²SCAN, unlike the real metal; the moments lower that metal by about 10 meV per Pd atom) and fcc Cu.", "Our list of phases has no other structure of this formula, so none was compared."], "values": {"formation_energy_eV_per_atom": -0.012, "energy_above_hull_meV_per_atom": 94, "cohesive_energy_eV_per_atom": 4.02, "band_gap_eV": 0.0, "states_at_fermi_level_per_eV_per_atom": 0.74, "unenhanced_sommerfeld_coefficient_mJ_per_K2_per_mol_of_atoms": 1.74, "density_g_per_cm3": 10.67, "volume_Å3_per_atom": 13.7, "magnetic_order": "none", "dimensions_of_bonding": 3, "is_polar": false, "nearest_neighbours_Å": {"Pd–Cu": 2.48}, "neighbours": {"Pd1": "5 Cu (1 at 2.55, 1 at 2.57 and 3 at 2.97 Å) and 6 Pd (3 at 2.64 and 3 at 2.66 Å)", "Pd2": "7 Cu (1 at 2.48, 3 at 2.57 and 3 at 2.94 Å) and 4 Pd (3 at 2.66 and 1 at 2.86 Å)", "Cu1": "8 Pd (2 at 2.55 and 6 at 2.94 Å) and 6 Cu at 2.64 Å", "Cu2": "8 Pd (1 at 2.48, 4 at 2.57 and 3 at 2.97 Å) and 3 Cu at 2.64 Å"}, "lowest_mixture_of_other_formulas": [{"formula": "PdCu", "space_group": "Pm-3m", "share_of_atoms": 0.857, "formation_energy_eV_per_atom": -0.124, "structure_is_from": "the Materials Project"}, {"formula": "Pd", "share_of_atoms": 0.143}], "energy_above_that_mixture_meV_per_atom": 94}, "structure": {"cell": {"a": 4.291, "c": 18.044}, "sites": [["Pd", "6c", 0, 0, 0.1411], ["Pd", "6c", 0, 0, 0.4208], ["Cu", "3a", 0, 0, 0], ["Cu", "6c", 0, 0, 0.2835]], "relaxed_in": "r²SCAN", "before_relaxation": {"source": "a calculated one from the Alexandria database", "space_group": "R-3m", "cell": {"a": 4.346, "c": 18.27}, "sites": [["Pd", "6c", 0, 0, 0.1411], ["Pd", "6c", 0, 0, 0.4213], ["Cu", "3a", 0, 0, 0], ["Cu", "6c", 0, 0, 0.2836]]}}, "notes_on_the_results": {"notes": ["No lower state came from starting with parallel or opposed spins."]}, "run_times": {"relaxation_and_ground_state": ["The learned potential PET-MAD, first guess at the structure, which DFT may not use (7 atoms): 9 s on 4 vCPUs (AMD EPYC).", "r²SCAN single point, 12 runs: from 9 s (7 atoms, 320 k-points, light settings) to 43 s (14 atoms, 169 k-points, spin-polarised, light settings) on 4 vCPUs (Intel Xeon), summing to 3.8 min.", "r²SCAN relaxation (7 atoms, 392 k-points, 5 steps): 22 s on 4 vCPUs (Intel Xeon).", "r²SCAN single point with band energies (7 atoms, 500 k-points, bands at 264 k-points): 29 s on 4 vCPUs (Intel Xeon).", "Together these used 19 vCPU-minutes."]}}